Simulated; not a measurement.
{"material": "amorphous Zr₀.₉Ti₀.₁O₂ on GaN", "family": "amorphous insulators on GaN and silicon carbide", "design": {"channel": "GaN", "host": "Zr", "guest": "Ti", "share": 0.1, "nitrogen": 0}, "what": "one periodic stack of amorphous Zr₀.₉Ti₀.₁O₂ and GaN(0001), with two interfaces", "formula": "Ga120Ti4Zr31H18N120O79", "method": "Quenched from the melt with the learned potential PET-MAD, and partly relaxed in r²SCAN with the channel's inner planes held. The barriers use this stack's line-up, HSE06 edges for the channel, and dielectric-dependent PBE0 edges for the vibrating glass. The channel is two mirrored halves, whose backs are capped with hydrogen and face each other across a gap.", "check_against_measurements": {"summary": "Barriers for holes were compared with 18 photoemission values from three groups, mostly of simple oxides on GaN. A change of insulator within one group's values was 0.63 eV off, against 1.03 eV for predicting no change, but among the metal oxides alone it was hardly better than predicting no change. Barriers for electrons failed the same check (1.6 eV off, no better than no change), and oxynitrides, the interface's own dipole and the other properties are unchecked.", "properties": {"barrier for holes": {"bar": "missed, with an error in a change of 0.63 eV, where 0.5 was allowed and predicting no change gives 1.03", "least_change_taken_as_resolved": "0.65 eV"}}, "failed": {"barrier for electrons": "an error in a change of 1.63 eV, against a bar of 0.50 and 1.60 for predicting no change"}}, "known_limit": "Against 12 measured cases on GaN and SiC, ten of this method's conduction edges were within about 0.8 eV, as often high as low. MgO's was about 3 eV too low, and that of an oxide of Al and Ti 1.5 eV too high. So a change in the barrier for electrons between insulators was no better than predicting none.", "caveats": ["By our own rule, a cell is partly crystallised if its cations' strongest Bragg peak is over half a perfect crystal's. Glassy ones have 0.15 to 0.4 of it, and some lie between.", "The hybrid's gaps of these glasses can miss those of real films by about 2 eV either way. Silica's is 9.9 eV against a measured 8.9 (Afanas'ev and Stesmans, 2000), and MgO's barriers on GaN are 2.3 eV for holes and 0.1 for electrons, against a measured 1.2 and 2.8 (Supardan and colleagues, 2019)."], "against_photoemission": "This very pair wasn't compared. In the check's ZrO₂ on GaN, the insulator's conduction edge over the channel's valence edge is 0.32 eV below one group's measured value, and the barrier for holes is 0.75 eV above one group's measured value. This design may miss by another amount.", "quench_ps": 13.8, "partly_crystallised": false, "strongest_bragg_peak_of_the_cations": 0.418, "barriers_ev": {"electrons": 1.375, "holes": 0.999}, "r2scan_gap_at_one_k_point_ev": 2.276, "largest_force_left_ev_angstrom": 0.061, "structure_from_learned_potential": {"lattice_angstrom": [[9.567, 5.524, 0.0], [-9.567, 5.524, 0.0], [0.0, 0.0, 44.219]], "sites_fractional": [["Ga", 0.999, 0.4966, 0.6324], ["Ga", 0.17, 0.8374, 0.6327], ["Ga", 0.004, 0.001, 0.6324], ["Ga", 0.1712, 0.3328, 0.6341], ["Ga", 0.3406, 0.6707, 0.6357], ["Ga", 0.3375, 0.166, 0.6342], ["Ga", 0.5065, 0.5029, 0.6356], ["Ga", 0.6715, 0.8322, 0.6345], ["Ga", 0.5057, 0.0006, 0.6348], ["Ga", 0.6694, 0.3323, 0.6347], ["Ga", 0.8368, 0.6663, 0.6346], ["Ga", 0.8353, 0.1652, 0.6335], ["N", 0.17, 0.6666, 0.6211], ["N", 0.3392, 0.0011, 0.6198], ["N", 0.1721, 0.1668, 0.6191], ["N", 0.3387, 0.504, 0.6209], ["N", 0.5049, 0.834, 0.6203], ["N", 0.5035, 0.3349, 0.6205], ["N", 0.67, 0.6665, 0.6198], ["N", 0.8351, 0.9987, 0.6196], ["N", 0.6693, 0.1658, 0.6194], ["N", 0.8346, 0.4995, 0.6195], ["N", 0.0017, 0.8326, 0.6191], ["N", 0.0039, 0.3323, 0.6197], ["Ga", 0.1677, 0.6667, 0.5761], ["Ga", 0.3346, 0.0007, 0.5757], ["Ga", 0.1677, 0.1668, 0.5754], ["Ga", 0.3346, 0.501, 0.5764], ["Ga", 0.5006, 0.8334, 0.5761], ["Ga", 0.5005, 0.3339, 0.5762], ["Ga", 0.6668, 0.6664, 0.5759], ["Ga", 0.833, 0.9995, 0.5756], ["Ga", 0.6667, 0.1664, 0.5757], ["Ga", 0.8329, 0.4999, 0.5756], ["Ga", 0.9997, 0.8328, 0.5754], ["Ga", 0.0007, 0.3329, 0.5756], ["N", 0.0, 0.5, 0.5613], ["N", 0.1667, 0.8333, 0.5613], ["N", 0.0, 0.0, 0.5613], ["N", 0.1667, 0.3333, 0.5613], ["N", 0.3333, 0.6667, 0.5613], ["N", 0.3333, 0.1667, 0.5613], ["N", 0.5, 0.5, 0.5613], ["N", 0.6667, 0.8333, 0.5613], ["N", 0.5, 0.0, 0.5613], ["N", 0.6667, 0.3333, 0.5613], ["N", 0.8333, 0.6667, 0.5613], ["N", 0.8333, 0.1667, 0.5613], ["Ga", 0.0, 0.5, 0.517], ["Ga", 0.1667, 0.8333, 0.517], ["Ga", 0.0, 0.0, 0.517], ["Ga", 0.1667, 0.3333, 0.517], ["Ga", 0.3333, 0.6667, 0.517], ["Ga", 0.3333, 0.1667, 0.517], ["Ga", 0.5, 0.5, 0.517], ["Ga", 0.6667, 0.8333, 0.517], ["Ga", 0.5, 0.0, 0.517], ["Ga", 0.6667, 0.3333, 0.517], ["Ga", 0.8333, 0.6667, 0.517], ["Ga", 0.8333, 0.1667, 0.517], ["N", 0.1667, 0.6667, 0.5026], ["N", 0.3333, 1.0, 0.5026], ["N", 0.1667, 0.1667, 0.5026], ["N", 0.3333, 0.5, 0.5026], ["N", 0.5, 0.8333, 0.5026], ["N", 0.5, 0.3333, 0.5026], ["N", 0.6667, 0.6667, 0.5026], ["N", 0.8333, 1.0, 0.5026], ["N", 0.6667, 0.1667, 0.5026], ["N", 0.8333, 0.5, 0.5026], ["N", 0.0, 0.8333, 0.5026], ["N", 1.0, 0.3333, 0.5026], ["Ga", 0.1667, 0.6667, 0.4583], ["Ga", 0.3333, 1.0, 0.4583], ["Ga", 0.1667, 0.1667, 0.4583], ["Ga", 0.3333, 0.5, 0.4583], ["Ga", 0.5, 0.8333, 0.4583], ["Ga", 0.5, 0.3333, 0.4583], ["Ga", 0.6667, 0.6667, 0.4583], ["Ga", 0.8333, 1.0, 0.4583], ["Ga", 0.6667, 0.1667, 0.4583], ["Ga", 0.8333, 0.5, 0.4583], ["Ga", 0.0, 0.8333, 0.4583], ["Ga", 1.0, 0.3333, 0.4583], ["N", 0.0, 0.5, 0.4438], ["N", 0.1667, 0.8333, 0.4438], ["N", 0.0, 0.0, 0.4438], ["N", 0.1667, 0.3333, 0.4438], ["N", 0.3333, 0.6667, 0.4438], ["N", 0.3333, 0.1667, 0.4438], ["N", 0.5, 0.5, 0.4438], ["N", 0.6667, 0.8333, 0.4438], ["N", 0.5, 0.0, 0.4438], ["N", 0.6667, 0.3333, 0.4438], ["N", 0.8333, 0.6667, 0.4438], ["N", 0.8333, 0.1667, 0.4438], ["Ga", 0.0, 0.5, 0.3996], ["Ga", 0.1667, 0.8333, 0.3996], ["Ga", 0.0, 0.0, 0.3996], ["Ga", 0.1667, 0.3333, 0.3996], ["Ga", 0.3333, 0.6667, 0.3996], ["Ga", 0.3333, 0.1667, 0.3996], ["Ga", 0.5, 0.5, 0.3996], ["Ga", 0.6667, 0.8333, 0.3996], ["Ga", 0.5, 0.0, 0.3996], ["Ga", 0.6667, 0.3333, 0.3996], ["Ga", 0.8333, 0.6667, 0.3996], ["Ga", 0.8333, 0.1667, 0.3996], ["N", 0.1667, 0.6667, 0.3851], ["N", 0.3333, 1.0, 0.3851], ["N", 0.1667, 0.1667, 0.3851], ["N", 0.3333, 0.5, 0.3851], ["N", 0.5, 0.8333, 0.3851], ["N", 0.5, 0.3333, 0.3851], ["N", 0.6667, 0.6667, 0.3851], ["N", 0.8333, 1.0, 0.3851], ["N", 0.6667, 0.1667, 0.3851], ["N", 0.8333, 0.5, 0.3851], ["N", 0.0, 0.8333, 0.3851], ["N", 1.0, 0.3333, 0.3851], ["H", 0.3333, 1.0, 0.362], ["H", 0.1667, 0.1667, 0.362], ["H", 0.3333, 0.5, 0.362], ["H", 0.5, 0.8333, 0.362], ["H", 0.6667, 0.6667, 0.362], ["H", 0.6667, 0.1667, 0.362], ["H", 0.8333, 0.5, 0.362], ["H", 0.0, 0.8333, 0.362], ["H", 1.0, 0.3333, 0.362], ["Ga", 0.9944, 0.4956, 0.9983], ["Ga", 0.1625, 0.8306, 0.0013], ["Ga", 0.9948, 0.9936, 0.0003], ["Ga", 0.1619, 0.3273, 0.9983], ["Ga", 0.3268, 0.6626, 0.0004], ["Ga", 0.3338, 0.1627, 0.9987], ["Ga", 0.4918, 0.4937, 0.9999], ["Ga", 0.6612, 0.8295, 0.0011], ["Ga", 0.4966, 0.9955, 0.9998], ["Ga", 0.6639, 0.3317, 0.0001], ["Ga", 0.8317, 0.6617, 0.0021], ["Ga", 0.8271, 0.1598, 0.9986], ["N", 0.1596, 0.6617, 0.0144], ["N", 0.3314, 0.9967, 0.0146], ["N", 0.1659, 0.1628, 0.0131], ["N", 0.3262, 0.4942, 0.0145], ["N", 0.4945, 0.829, 0.0147], ["N", 0.4969, 0.3301, 0.0144], ["N", 0.6614, 0.6611, 0.0139], ["N", 0.8283, 0.9961, 0.0149], ["N", 0.6628, 0.1631, 0.0136], ["N", 0.8302, 0.4951, 0.0151], ["N", 0.9967, 0.8303, 0.0156], ["N", 0.9954, 0.3284, 0.0128], ["Ga", 0.1654, 0.6656, 0.0585], ["Ga", 0.3335, 0.0001, 0.0586], ["Ga", 0.1672, 0.1667, 0.0579], ["Ga", 0.3322, 0.4988, 0.0585], ["Ga", 0.4992, 0.8329, 0.0588], ["Ga", 0.4997, 0.3329, 0.0585], ["Ga", 0.6657, 0.6657, 0.0586], ["Ga", 0.8329, 0.0, 0.0587], ["Ga", 0.6665, 0.1662, 0.0582], ["Ga", 0.8333, 0.499, 0.0589], ["Ga", 0.9999, 0.8335, 0.0592], ["Ga", 0.9997, 0.3329, 0.0577], ["N", 0.0, 0.5, 0.0732], ["N", 0.1667, 0.8333, 0.0732], ["N", 0.0, 0.0, 0.0732], ["N", 0.1667, 0.3333, 0.0732], ["N", 0.3333, 0.6667, 0.0732], ["N", 0.3333, 0.1667, 0.0732], ["N", 0.5, 0.5, 0.0732], ["N", 0.6667, 0.8333, 0.0732], ["N", 0.5, 0.0, 0.0732], ["N", 0.6667, 0.3333, 0.0732], ["N", 0.8333, 0.6667, 0.0732], ["N", 0.8333, 0.1667, 0.0732], ["Ga", 0.0, 0.5, 0.1175], ["Ga", 0.1667, 0.8333, 0.1175], ["Ga", 0.0, 0.0, 0.1175], ["Ga", 0.1667, 0.3333, 0.1175], ["Ga", 0.3333, 0.6667, 0.1175], ["Ga", 0.3333, 0.1667, 0.1175], ["Ga", 0.5, 0.5, 0.1175], ["Ga", 0.6667, 0.8333, 0.1175], ["Ga", 0.5, 0.0, 0.1175], ["Ga", 0.6667, 0.3333, 0.1175], ["Ga", 0.8333, 0.6667, 0.1175], ["Ga", 0.8333, 0.1667, 0.1175], ["N", 0.1667, 0.6667, 0.1319], ["N", 0.3333, 1.0, 0.1319], ["N", 0.1667, 0.1667, 0.1319], ["N", 0.3333, 0.5, 0.1319], ["N", 0.5, 0.8333, 0.1319], ["N", 0.5, 0.3333, 0.1319], ["N", 0.6667, 0.6667, 0.1319], ["N", 0.8333, 1.0, 0.1319], ["N", 0.6667, 0.1667, 0.1319], ["N", 0.8333, 0.5, 0.1319], ["N", 0.0, 0.8333, 0.1319], ["N", 1.0, 0.3333, 0.1319], ["Ga", 0.1667, 0.6667, 0.1762], ["Ga", 0.3333, 1.0, 0.1762], ["Ga", 0.1667, 0.1667, 0.1762], ["Ga", 0.3333, 0.5, 0.1762], ["Ga", 0.5, 0.8333, 0.1762], ["Ga", 0.5, 0.3333, 0.1762], ["Ga", 0.6667, 0.6667, 0.1762], ["Ga", 0.8333, 1.0, 0.1762], ["Ga", 0.6667, 0.1667, 0.1762], ["Ga", 0.8333, 0.5, 0.1762], ["Ga", 0.0, 0.8333, 0.1762], ["Ga", 1.0, 0.3333, 0.1762], ["N", 0.0, 0.5, 0.1907], ["N", 0.1667, 0.8333, 0.1907], ["N", 0.0, 0.0, 0.1907], ["N", 0.1667, 0.3333, 0.1907], ["N", 0.3333, 0.6667, 0.1907], ["N", 0.3333, 0.1667, 0.1907], ["N", 0.5, 0.5, 0.1907], ["N", 0.6667, 0.8333, 0.1907], ["N", 0.5, 0.0, 0.1907], ["N", 0.6667, 0.3333, 0.1907], ["N", 0.8333, 0.6667, 0.1907], ["N", 0.8333, 0.1667, 0.1907], ["Ga", 0.0, 0.5, 0.2349], ["Ga", 0.1667, 0.8333, 0.2349], ["Ga", 0.0, 0.0, 0.2349], ["Ga", 0.1667, 0.3333, 0.2349], ["Ga", 0.3333, 0.6667, 0.2349], ["Ga", 0.3333, 0.1667, 0.2349], ["Ga", 0.5, 0.5, 0.2349], ["Ga", 0.6667, 0.8333, 0.2349], ["Ga", 0.5, 0.0, 0.2349], ["Ga", 0.6667, 0.3333, 0.2349], ["Ga", 0.8333, 0.6667, 0.2349], ["Ga", 0.8333, 0.1667, 0.2349], ["N", 0.1667, 0.6667, 0.2494], ["N", 0.3333, 1.0, 0.2494], ["N", 0.1667, 0.1667, 0.2494], ["N", 0.3333, 0.5, 0.2494], ["N", 0.5, 0.8333, 0.2494], ["N", 0.5, 0.3333, 0.2494], ["N", 0.6667, 0.6667, 0.2494], ["N", 0.8333, 1.0, 0.2494], ["N", 0.6667, 0.1667, 0.2494], ["N", 0.8333, 0.5, 0.2494], ["N", 0.0, 0.8333, 0.2494], ["N", 1.0, 0.3333, 0.2494], ["H", 0.3333, 1.0, 0.2725], ["H", 0.1667, 0.1667, 0.2725], ["H", 0.3333, 0.5, 0.2725], ["H", 0.5, 0.8333, 0.2725], ["H", 0.6667, 0.6667, 0.2725], ["H", 0.6667, 0.1667, 0.2725], ["H", 0.8333, 0.5, 0.2725], ["H", 0.0, 0.8333, 0.2725], ["H", 1.0, 0.3333, 0.2725], ["O", 0.4107, 0.6729, 0.8457], ["Zr", 0.6295, 0.1697, 0.8651], ["Zr", 0.1523, 0.6599, 0.6958], ["O", 0.8035, 0.9419, 0.9098], ["Zr", 0.6418, 0.3649, 0.758], ["O", 0.4697, 0.3658, 0.7843], ["O", 0.3645, 0.1548, 0.9571], ["O", 0.0493, 0.7295, 0.7248], ["O", 0.7148, 0.4113, 0.8019], ["O", 0.2141, 0.7783, 0.782], ["O", 0.4704, 0.692, 0.9058], ["O", 0.8627, 0.9783, 0.8398], ["O", 0.1537, 0.565, 0.7329], ["O", 0.9222, 0.218, 0.7788], ["O", 0.2638, 0.0022, 0.7305], ["O", 0.4428, 0.9233, 0.7351], ["Zr", 0.0263, 0.3821, 0.8673], ["O", 0.4622, 0.8304, 0.7966], ["Zr", 0.5024, 0.3311, 0.9297], ["O", 0.445, 0.9182, 0.9007], ["Zr", 0.5253, 0.5752, 0.8738], ["O", 0.6488, 0.5382, 0.7411], ["O", 0.1186, 0.1185, 0.7264], ["Zr", 0.8075, 0.3305, 0.9267], ["Zr", 0.7101, 0.6834, 0.7064], ["O", 0.8495, 0.4529, 0.7404], ["O", 0.9725, 0.9891, 0.9594], ["Zr", 0.9881, 0.1101, 0.8072], ["Zr", 0.3116, 0.5036, 0.933], ["O", 0.1511, 0.3157, 0.9549], ["O", 0.7593, 0.9649, 0.7892], ["Ti", 0.5421, 0.3748, 0.8245], ["O", 0.4018, 0.3953, 0.8452], ["O", 0.8196, 0.3302, 0.8518], ["Zr", 0.2811, 0.2041, 0.8707], ["O", 0.6742, 0.514, 0.8502], ["Zr", 0.4558, 0.0993, 0.7081], ["O", 0.6937, 0.1272, 0.9052], ["Zr", 0.0055, 0.6709, 0.9298], ["O", 0.3283, 0.0443, 0.7919], ["Zr", 0.9445, 0.9175, 0.8728], ["O", 0.9158, 0.5115, 0.8996], ["O", 0.8468, 0.6695, 0.9601], ["O", 0.1839, 0.7855, 0.9051], ["Zr", 0.1348, 0.3867, 0.7588], ["O", 0.6493, 0.822, 0.9588], ["Zr", 0.2638, 0.6541, 0.811], ["O", 0.0869, 0.1088, 0.8958], ["Zr", 0.6368, 0.8486, 0.8269], ["O", 0.5121, 0.9946, 0.6769], ["O", 0.1737, 0.254, 0.7849], ["Zr", 0.2595, 0.1502, 0.7648], ["O", 0.848, 0.1688, 0.6751], ["O", 0.8783, 0.865, 0.7214], ["O", 0.5147, 0.5039, 0.6782], ["O", 0.6147, 0.0007, 0.8463], ["Ti", 0.4149, 0.9437, 0.7772], ["O", 0.2693, 0.8208, 0.8404], ["O", 0.1633, 0.8373, 0.9594], ["O", 0.6364, 0.3143, 0.901], ["Zr", 0.8703, 0.5478, 0.8389], ["Zr", 0.7563, 0.7469, 0.9328], ["O", 0.3605, 0.1272, 0.9007], ["Zr", 0.3094, 0.7311, 0.8798], ["O", 0.4899, 0.9782, 0.957], ["O", 0.0701, 0.9882, 0.7876], ["O", 0.4472, 0.2564, 0.7327], ["O", 0.9687, 0.7645, 0.85], ["Zr", 0.8325, 0.3232, 0.7024], ["O", 0.9822, 0.2789, 0.7236], ["Zr", 0.3494, 0.3399, 0.6989], ["O", 0.1668, 0.8409, 0.6747], ["Zr", 0.5325, 0.8427, 0.7065], ["O", 0.9271, 0.7862, 0.9083], ["O", 0.5962, 0.1026, 0.7816], ["O", 0.356, 0.1671, 0.6764], ["O", 0.3075, 0.6395, 0.9594], ["O", 0.0795, 0.4957, 0.788], ["Ti", 0.4926, 0.5629, 0.7676], ["O", 0.9952, 0.4942, 0.6753], ["O", 0.6646, 0.3396, 0.9581], ["O", 0.5409, 0.6973, 0.7318], ["Zr", 0.0195, 0.6102, 0.7625], ["O", 0.6853, 0.7566, 0.8617], ["Zr", 0.3258, 0.9681, 0.9313], ["O", 0.6645, 0.819, 0.6769], ["O", 0.2059, 0.5217, 0.8945], ["O", 0.8171, 0.1504, 0.9562], ["O", 0.3453, 0.7018, 0.6788], ["O", 0.7308, 0.0072, 0.7275], ["Zr", 0.6141, 0.9404, 0.9256], ["O", 0.4602, 0.4676, 0.9584], ["O", 0.9577, 0.6671, 0.8001], ["O", 0.0689, 0.2629, 0.8416], ["Zr", 0.9282, 0.0835, 0.7068], ["O", 0.3669, 0.3764, 0.9025], ["O", 0.9583, 0.2854, 0.9073], ["Zr", 0.9846, 0.1376, 0.9324], ["O", 0.4799, 0.2093, 0.8444], ["O", 0.6551, 0.2103, 0.7293], ["Ti", 0.7435, 0.089, 0.7663], ["O", 0.0091, 0.0063, 0.6737], ["O", 0.9673, 0.4947, 0.9566], ["Zr", 0.1314, 0.8707, 0.8173], ["O", 0.1428, 0.0313, 0.8459], ["O", 0.3282, 0.5501, 0.782], ["O", 0.6837, 0.314, 0.6752], ["O", 0.1961, 0.3252, 0.6745], ["O", 0.0848, 0.5644, 0.8447], ["O", 0.8285, 0.667, 0.6757], ["Zr", 0.0799, 0.9166, 0.7076], ["O", 0.5957, 0.6663, 0.797], ["O", 0.3144, 0.4068, 0.7371], ["O", 0.6331, 0.5672, 0.9115]]}, "structure_after_r2scan": {"lattice_angstrom": [[9.567, 5.524, 0.0], [-9.567, 5.524, 0.0], [0.0, 0.0, 44.219]], "sites_fractional": [["Ga", 0.9996, 0.4983, 0.633], ["Ga", 0.17, 0.8383, 0.633], ["Ga", 0.0049, 0.0022, 0.6327], ["Ga", 0.1712, 0.3345, 0.6346], ["Ga", 0.3409, 0.6723, 0.6363], ["Ga", 0.3383, 0.1687, 0.6341], ["Ga", 0.5071, 0.5049, 0.6357], ["Ga", 0.6721, 0.8347, 0.6348], ["Ga", 0.5061, 0.0019, 0.635], ["Ga", 0.6697, 0.3328, 0.6355], ["Ga", 0.8371, 0.6675, 0.6348], ["Ga", 0.8372, 0.168, 0.6344], ["N", 0.1706, 0.6678, 0.6212], ["N", 0.3396, 0.0027, 0.62], ["N", 0.1726, 0.169, 0.6193], ["N", 0.3392, 0.5056, 0.6212], ["N", 0.5051, 0.8352, 0.6206], ["N", 0.5052, 0.3373, 0.6206], ["N", 0.6707, 0.669, 0.6201], ["N", 0.8362, 0.0014, 0.62], ["N", 0.6708, 0.1672, 0.6199], ["N", 0.8347, 0.5001, 0.62], ["N", 0.002, 0.8337, 0.6192], ["N", 0.0045, 0.3345, 0.6199], ["Ga", 0.1677, 0.6667, 0.5762], ["Ga", 0.3347, 0.0009, 0.5758], ["Ga", 0.1678, 0.1673, 0.5756], ["Ga", 0.3345, 0.5012, 0.5766], ["Ga", 0.5006, 0.8335, 0.5762], ["Ga", 0.5011, 0.3344, 0.5763], ["Ga", 0.6669, 0.6668, 0.5761], ["Ga", 0.8332, 0.0001, 0.5758], ["Ga", 0.6671, 0.1668, 0.576], ["Ga", 0.8328, 0.4999, 0.5759], ["Ga", 0.9997, 0.8329, 0.5755], ["Ga", 0.0007, 0.3331, 0.5758], ["N", 0.0, 0.5, 0.5613], ["N", 0.1667, 0.8333, 0.5613], ["N", 0.0, 0.0, 0.5613], ["N", 0.1667, 0.3333, 0.5613], ["N", 0.3333, 0.6667, 0.5613], ["N", 0.3333, 0.1667, 0.5613], ["N", 0.5, 0.5, 0.5613], ["N", 0.6667, 0.8333, 0.5613], ["N", 0.5, 0.0, 0.5613], ["N", 0.6667, 0.3333, 0.5613], ["N", 0.8333, 0.6667, 0.5613], ["N", 0.8333, 0.1667, 0.5613], ["Ga", 0.0, 0.5, 0.517], ["Ga", 0.1667, 0.8333, 0.517], ["Ga", 0.0, 0.0, 0.517], ["Ga", 0.1667, 0.3333, 0.517], ["Ga", 0.3333, 0.6667, 0.517], ["Ga", 0.3333, 0.1667, 0.517], ["Ga", 0.5, 0.5, 0.517], ["Ga", 0.6667, 0.8333, 0.517], ["Ga", 0.5, 0.0, 0.517], ["Ga", 0.6667, 0.3333, 0.517], ["Ga", 0.8333, 0.6667, 0.517], ["Ga", 0.8333, 0.1667, 0.517], ["N", 0.1667, 0.6667, 0.5026], ["N", 0.3333, 1.0, 0.5026], ["N", 0.1667, 0.1667, 0.5026], ["N", 0.3333, 0.5, 0.5026], ["N", 0.5, 0.8333, 0.5026], ["N", 0.5, 0.3333, 0.5026], ["N", 0.6667, 0.6667, 0.5026], ["N", 0.8333, 1.0, 0.5026], ["N", 0.6667, 0.1667, 0.5026], ["N", 0.8333, 0.5, 0.5026], ["N", 0.0, 0.8333, 0.5026], ["N", 1.0, 0.3333, 0.5026], ["Ga", 0.1667, 0.6667, 0.4583], ["Ga", 0.3333, 1.0, 0.4583], ["Ga", 0.1667, 0.1667, 0.4583], ["Ga", 0.3333, 0.5, 0.4583], ["Ga", 0.5, 0.8333, 0.4583], ["Ga", 0.5, 0.3333, 0.4583], ["Ga", 0.6667, 0.6667, 0.4583], ["Ga", 0.8333, 1.0, 0.4583], ["Ga", 0.6667, 0.1667, 0.4583], ["Ga", 0.8333, 0.5, 0.4583], ["Ga", 0.0, 0.8333, 0.4583], ["Ga", 1.0, 0.3333, 0.4583], ["N", 0.0, 0.5, 0.4438], ["N", 0.1667, 0.8333, 0.4438], ["N", 0.0, 0.0, 0.4438], ["N", 0.1667, 0.3333, 0.4438], ["N", 0.3333, 0.6667, 0.4438], ["N", 0.3333, 0.1667, 0.4438], ["N", 0.5, 0.5, 0.4438], ["N", 0.6667, 0.8333, 0.4438], ["N", 0.5, 0.0, 0.4438], ["N", 0.6667, 0.3333, 0.4438], ["N", 0.8333, 0.6667, 0.4438], ["N", 0.8333, 0.1667, 0.4438], ["Ga", 0.0, 0.5, 0.3996], ["Ga", 0.1667, 0.8333, 0.3996], ["Ga", 0.0, 0.0, 0.3996], ["Ga", 0.1667, 0.3333, 0.3996], ["Ga", 0.3333, 0.6667, 0.3996], ["Ga", 0.3333, 0.1667, 0.3996], ["Ga", 0.5, 0.5, 0.3996], ["Ga", 0.6667, 0.8333, 0.3996], ["Ga", 0.5, 0.0, 0.3996], ["Ga", 0.6667, 0.3333, 0.3996], ["Ga", 0.8333, 0.6667, 0.3996], ["Ga", 0.8333, 0.1667, 0.3996], ["N", 0.1667, 0.6667, 0.3851], ["N", 0.3333, 1.0, 0.3851], ["N", 0.1667, 0.1667, 0.3851], ["N", 0.3333, 0.5, 0.3851], ["N", 0.5, 0.8333, 0.3851], ["N", 0.5, 0.3333, 0.3851], ["N", 0.6667, 0.6667, 0.3851], ["N", 0.8333, 1.0, 0.3851], ["N", 0.6667, 0.1667, 0.3851], ["N", 0.8333, 0.5, 0.3851], ["N", 0.0, 0.8333, 0.3851], ["N", 1.0, 0.3333, 0.3851], ["H", 0.3333, 1.0, 0.362], ["H", 0.1667, 0.1667, 0.362], ["H", 0.3333, 0.5, 0.362], ["H", 0.5, 0.8333, 0.362], ["H", 0.6667, 0.6667, 0.362], ["H", 0.6667, 0.1667, 0.362], ["H", 0.8333, 0.5, 0.362], ["H", 0.0, 0.8333, 0.362], ["H", 1.0, 0.3333, 0.362], ["Ga", 0.9947, 0.499, 0.9986], ["Ga", 0.1633, 0.8344, 0.0008], ["Ga", 0.9948, 0.9968, 0.0008], ["Ga", 0.1608, 0.3282, 0.9995], ["Ga", 0.3275, 0.6647, 0.0005], ["Ga", 0.3349, 0.1658, 0.9987], ["Ga", 0.4914, 0.4953, 0.9997], ["Ga", 0.6609, 0.8329, 0.001], ["Ga", 0.4958, 0.9972, 0.9987], ["Ga", 0.6633, 0.3344, 0.9994], ["Ga", 0.8313, 0.6643, 0.0021], ["Ga", 0.8279, 0.1646, 0.9995], ["N", 0.1605, 0.6652, 0.0142], ["N", 0.3322, 0.9993, 0.0143], ["N", 0.1665, 0.1644, 0.0135], ["N", 0.3263, 0.496, 0.0147], ["N", 0.4945, 0.832, 0.0146], ["N", 0.4973, 0.3327, 0.0145], ["N", 0.661, 0.6638, 0.0138], ["N", 0.8281, 0.9993, 0.0151], ["N", 0.6613, 0.1652, 0.0135], ["N", 0.8297, 0.4973, 0.0151], ["N", 0.9969, 0.8327, 0.0155], ["N", 0.9961, 0.3325, 0.0136], ["Ga", 0.1654, 0.6662, 0.0583], ["Ga", 0.3337, 0.0003, 0.0584], ["Ga", 0.1674, 0.1668, 0.0581], ["Ga", 0.3324, 0.4992, 0.0586], ["Ga", 0.4991, 0.8336, 0.0586], ["Ga", 0.4998, 0.3332, 0.0584], ["Ga", 0.6655, 0.666, 0.0584], ["Ga", 0.8327, 0.0003, 0.0588], ["Ga", 0.6658, 0.1664, 0.058], ["Ga", 0.833, 0.4992, 0.0588], ["Ga", 0.0001, 0.8336, 0.0591], ["Ga", 0.9997, 0.3336, 0.0581], ["N", 0.0, 0.5, 0.0732], ["N", 0.1667, 0.8333, 0.0732], ["N", 0.0, 0.0, 0.0732], ["N", 0.1667, 0.3333, 0.0732], ["N", 0.3333, 0.6667, 0.0732], ["N", 0.3333, 0.1667, 0.0732], ["N", 0.5, 0.5, 0.0732], ["N", 0.6667, 0.8333, 0.0732], ["N", 0.5, 0.0, 0.0732], ["N", 0.6667, 0.3333, 0.0732], ["N", 0.8333, 0.6667, 0.0732], ["N", 0.8333, 0.1667, 0.0732], ["Ga", 0.0, 0.5, 0.1175], ["Ga", 0.1667, 0.8333, 0.1175], ["Ga", 0.0, 0.0, 0.1175], ["Ga", 0.1667, 0.3333, 0.1175], ["Ga", 0.3333, 0.6667, 0.1175], ["Ga", 0.3333, 0.1667, 0.1175], ["Ga", 0.5, 0.5, 0.1175], ["Ga", 0.6667, 0.8333, 0.1175], ["Ga", 0.5, 0.0, 0.1175], ["Ga", 0.6667, 0.3333, 0.1175], ["Ga", 0.8333, 0.6667, 0.1175], ["Ga", 0.8333, 0.1667, 0.1175], ["N", 0.1667, 0.6667, 0.1319], ["N", 0.3333, 1.0, 0.1319], ["N", 0.1667, 0.1667, 0.1319], ["N", 0.3333, 0.5, 0.1319], ["N", 0.5, 0.8333, 0.1319], ["N", 0.5, 0.3333, 0.1319], ["N", 0.6667, 0.6667, 0.1319], ["N", 0.8333, 1.0, 0.1319], ["N", 0.6667, 0.1667, 0.1319], ["N", 0.8333, 0.5, 0.1319], ["N", 0.0, 0.8333, 0.1319], ["N", 1.0, 0.3333, 0.1319], ["Ga", 0.1667, 0.6667, 0.1762], ["Ga", 0.3333, 1.0, 0.1762], ["Ga", 0.1667, 0.1667, 0.1762], ["Ga", 0.3333, 0.5, 0.1762], ["Ga", 0.5, 0.8333, 0.1762], ["Ga", 0.5, 0.3333, 0.1762], ["Ga", 0.6667, 0.6667, 0.1762], ["Ga", 0.8333, 1.0, 0.1762], ["Ga", 0.6667, 0.1667, 0.1762], ["Ga", 0.8333, 0.5, 0.1762], ["Ga", 0.0, 0.8333, 0.1762], ["Ga", 1.0, 0.3333, 0.1762], ["N", 0.0, 0.5, 0.1907], ["N", 0.1667, 0.8333, 0.1907], ["N", 0.0, 0.0, 0.1907], ["N", 0.1667, 0.3333, 0.1907], ["N", 0.3333, 0.6667, 0.1907], ["N", 0.3333, 0.1667, 0.1907], ["N", 0.5, 0.5, 0.1907], ["N", 0.6667, 0.8333, 0.1907], ["N", 0.5, 0.0, 0.1907], ["N", 0.6667, 0.3333, 0.1907], ["N", 0.8333, 0.6667, 0.1907], ["N", 0.8333, 0.1667, 0.1907], ["Ga", 0.0, 0.5, 0.2349], ["Ga", 0.1667, 0.8333, 0.2349], ["Ga", 0.0, 0.0, 0.2349], ["Ga", 0.1667, 0.3333, 0.2349], ["Ga", 0.3333, 0.6667, 0.2349], ["Ga", 0.3333, 0.1667, 0.2349], ["Ga", 0.5, 0.5, 0.2349], ["Ga", 0.6667, 0.8333, 0.2349], ["Ga", 0.5, 0.0, 0.2349], ["Ga", 0.6667, 0.3333, 0.2349], ["Ga", 0.8333, 0.6667, 0.2349], ["Ga", 0.8333, 0.1667, 0.2349], ["N", 0.1667, 0.6667, 0.2494], ["N", 0.3333, 1.0, 0.2494], ["N", 0.1667, 0.1667, 0.2494], ["N", 0.3333, 0.5, 0.2494], ["N", 0.5, 0.8333, 0.2494], ["N", 0.5, 0.3333, 0.2494], ["N", 0.6667, 0.6667, 0.2494], ["N", 0.8333, 1.0, 0.2494], ["N", 0.6667, 0.1667, 0.2494], ["N", 0.8333, 0.5, 0.2494], ["N", 0.0, 0.8333, 0.2494], ["N", 1.0, 0.3333, 0.2494], ["H", 0.3333, 1.0, 0.2725], ["H", 0.1667, 0.1667, 0.2725], ["H", 0.3333, 0.5, 0.2725], ["H", 0.5, 0.8333, 0.2725], ["H", 0.6667, 0.6667, 0.2725], ["H", 0.6667, 0.1667, 0.2725], ["H", 0.8333, 0.5, 0.2725], ["H", 0.0, 0.8333, 0.2725], ["H", 1.0, 0.3333, 0.2725], ["O", 0.4192, 0.6807, 0.8459], ["Zr", 0.6456, 0.1774, 0.8647], ["Zr", 0.1544, 0.6608, 0.6965], ["O", 0.7996, 0.942, 0.9105], ["Zr", 0.6511, 0.3781, 0.7581], ["O", 0.4831, 0.3803, 0.7843], ["O", 0.368, 0.1623, 0.9572], ["O", 0.063, 0.7395, 0.726], ["O", 0.7306, 0.4284, 0.8016], ["O", 0.2272, 0.7898, 0.782], ["O", 0.493, 0.7344, 0.9036], ["O", 0.8698, 0.0032, 0.8419], ["O", 0.1448, 0.5526, 0.733], ["O", 0.9501, 0.2352, 0.7875], ["O", 0.2712, 0.0172, 0.7283], ["O", 0.4497, 0.9377, 0.7352], ["Zr", 0.0451, 0.399, 0.8691], ["O", 0.4759, 0.8394, 0.7968], ["Zr", 0.4983, 0.3342, 0.9279], ["O", 0.4471, 0.947, 0.8983], ["Zr", 0.5298, 0.5906, 0.8725], ["O", 0.6553, 0.5501, 0.7414], ["O", 0.1126, 0.121, 0.7271], ["Zr", 0.8096, 0.3361, 0.9272], ["Zr", 0.7096, 0.6872, 0.7059], ["O", 0.8562, 0.4651, 0.7407], ["O", 0.9718, 0.9971, 0.9602], ["Zr", 0.013, 0.11, 0.8096], ["Zr", 0.2944, 0.4906, 0.9349], ["O", 0.1459, 0.3147, 0.9566], ["O", 0.7922, 0.9768, 0.7877], ["Ti", 0.5554, 0.3848, 0.8247], ["O", 0.4164, 0.4042, 0.8464], ["O", 0.8401, 0.3434, 0.8525], ["Zr", 0.2568, 0.2218, 0.8708], ["O", 0.6876, 0.5258, 0.8506], ["Zr", 0.4655, 0.1147, 0.707], ["O", 0.7106, 0.1327, 0.9051], ["Zr", 0.0073, 0.6786, 0.93], ["O", 0.3542, 0.0652, 0.7889], ["Zr", 0.936, 0.9155, 0.8729], ["O", 0.9176, 0.5189, 0.9001], ["O", 0.844, 0.6741, 0.9604], ["O", 0.1873, 0.7921, 0.9052], ["Zr", 0.1382, 0.3889, 0.7628], ["O", 0.6488, 0.8286, 0.959], ["Zr", 0.2779, 0.6678, 0.8111], ["O", 0.0742, 0.1031, 0.8968], ["Zr", 0.6546, 0.8658, 0.825], ["O", 0.5128, 0.9984, 0.677], ["O", 0.1919, 0.2612, 0.7877], ["Zr", 0.2721, 0.1632, 0.7629], ["O", 0.8569, 0.1793, 0.6762], ["O", 0.88, 0.867, 0.7213], ["O", 0.5139, 0.5101, 0.6784], ["O", 0.6216, 0.0039, 0.8466], ["Ti", 0.4387, 0.9623, 0.7774], ["O", 0.2836, 0.8412, 0.84], ["O", 0.1642, 0.8462, 0.959], ["O", 0.6351, 0.3103, 0.9011], ["Zr", 0.8771, 0.5561, 0.8394], ["Zr", 0.751, 0.7491, 0.9333], ["O", 0.3496, 0.1454, 0.9001], ["Zr", 0.3183, 0.7492, 0.8791], ["O", 0.4842, 0.9792, 0.956], ["O", 0.0863, 0.9925, 0.7864], ["O", 0.4548, 0.2706, 0.7319], ["O", 0.9795, 0.7746, 0.8506], ["Zr", 0.8341, 0.3284, 0.7036], ["O", 0.9437, 0.2515, 0.732], ["Zr", 0.3476, 0.3463, 0.6986], ["O", 0.1646, 0.839, 0.6747], ["Zr", 0.5376, 0.8525, 0.7076], ["O", 0.9231, 0.7886, 0.9088], ["O", 0.6282, 0.1076, 0.7816], ["O", 0.3572, 0.1774, 0.6761], ["O", 0.3132, 0.6421, 0.9597], ["O", 0.089, 0.5083, 0.7901], ["Ti", 0.5007, 0.5698, 0.7678], ["O", 0.9945, 0.4965, 0.676], ["O", 0.6639, 0.346, 0.9576], ["O", 0.5387, 0.6996, 0.7316], ["Zr", 0.0302, 0.6196, 0.7635], ["O", 0.7, 0.7666, 0.8596], ["Zr", 0.3244, 0.9819, 0.9296], ["O", 0.6699, 0.8289, 0.6774], ["O", 0.2209, 0.5414, 0.8961], ["O", 0.8228, 0.1673, 0.9575], ["O", 0.3448, 0.704, 0.6792], ["O", 0.7283, 0.0036, 0.7281], ["Zr", 0.6035, 0.9366, 0.9236], ["O", 0.4554, 0.4661, 0.9584], ["O", 0.9721, 0.6795, 0.8012], ["O", 0.1121, 0.281, 0.8489], ["Zr", 0.9229, 0.0769, 0.7071], ["O", 0.3608, 0.3899, 0.9027], ["O", 0.9761, 0.3055, 0.9091], ["Zr", 0.9675, 0.133, 0.9322], ["O", 0.5129, 0.2215, 0.8409], ["O", 0.6578, 0.2213, 0.7301], ["Ti", 0.7827, 0.1114, 0.7662], ["O", 0.0127, 0.008, 0.6738], ["O", 0.9691, 0.5024, 0.957], ["Zr", 0.1412, 0.8791, 0.8176], ["O", 0.1379, 0.0442, 0.8437], ["O", 0.333, 0.553, 0.7826], ["O", 0.6775, 0.3097, 0.6764], ["O", 0.1915, 0.3324, 0.6754], ["O", 0.113, 0.5844, 0.8468], ["O", 0.827, 0.6659, 0.6759], ["Zr", 0.0843, 0.921, 0.7076], ["O", 0.6046, 0.6766, 0.7964], ["O", 0.309, 0.3984, 0.7384], ["O", 0.6254, 0.5727, 0.9109]]}, "definitions": "The barrier for holes is the channel's valence edge less the insulator's, and that for electrons is the insulator's conduction edge less the channel's. By our own rule, the glass's valence edge passes over one filled level for every 20 anions, which in oxides usually puts it 0.2 to 0.7 eV under the highest, and with nitrogen can put it further. Its conduction edge passes over up to as many empty levels that are spread over fewer than ten atoms.", "run_times": ["r²SCAN and HSE06 on the channel's crystal (4 atoms): 11 s on 16 vCPUs (Intel Xeon).", "melt, quench and vibrations of the glass with PET-MAD, 6 runs (99 atoms): 1,673 to 2,534 s each on 4 vCPUs (AMD EPYC, Intel Xeon).", "r²SCAN relaxation of the glass in the DFT code, 6 runs (99 atoms): 88 to 442 s each on 16 vCPUs (AMD EPYC, Intel Xeon).", "levels of the glass in the DFT code, once with HSE06 and twice with dielectric-dependent PBE0, 6 runs (99 atoms): 208 to 513 s each on 16 vCPUs (AMD EPYC, Intel Xeon).", "melt and quench of the insulator on the channel with PET-MAD, 10 runs (282 atoms): 1,177 to 1,842 s each on 16 vCPUs (AMD EPYC).", "r²SCAN relaxation of the stack in the DFT code, 10 runs (372 atoms): 334 to 825 s each on 16 vCPUs (AMD EPYC, Intel Xeon)."]}